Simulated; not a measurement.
{"formula": "MnIn2PaO6", "space_group": "R3", "property": "plasma frequency and Fermi velocity", "method": {"name": "r²SCAN+U (U = 1.7 eV on Mn)", "program": "The DFT code and BoltzTraP2 26.3.1", "known_error": "In our tests on 28 metals, its plasma frequencies missed the measured ones by 13% in the median and were mostly too high, most of all in the magnets Fe and FeSn, at 1.7 and 2.6 times the measured."}, "notes": ["BoltzTraP2 interpolated the bands from 294 irreducible k-points. The sums over the Fermi surface are at 300 K, without spin–orbit coupling. The plasma frequency is Drude's, unscreened. All electrons are taken to have one mean free path λ, which isn't calculated. Correlations that make electrons heavier are left out.", "In reality an actinide's 5f bands are much changed by spin–orbit coupling and by correlation, which are left out, so these figures are only a rough guide wherever those bands reach the Fermi level.", "These figures depend on the U, and this method can leave a real Mott insulator metallic.", "These are the figures of the magnetic order that is given, and can change much with that order.", "The remaining notes are on the crystal's structure and ground state.", "Few compounds of Pa have been made, so a missing competing phase is likelier than usual.", "A partly filled 5f shell has several states in r²SCAN, and a calculation can end in one that is up to 0.1 eV per atom above the lowest, with another gap and another ranking of the magnetic orders.", "r²SCAN puts the filled 5f levels of protactinium too high and the empty ones too low, which can close a gap, and then makes its magnetic order unreliable.", "r²SCAN+U can choose the wrong magnetic order, or give one to a crystal that really has none."], "caution": "The crystal's structure or ground state is in some doubt; see the notes after the results.", "values": {"plasma_frequency_eV": 1.42, "rms_fermi_velocity_1e5_m_per_s": 1.42, "resistivity_times_mean_free_path_1e-16_ohm_m2": 87.2, "lowest_plasma_frequency_eV": 1.39, "highest_plasma_frequency_eV": 1.47, "resistivity_times_mean_free_path_along_best_axis_1e-16_ohm_m2": 82.4, "resistivity_times_mean_free_path_along_worst_axis_1e-16_ohm_m2": 98.6, "spin_polarisation_of_current_percent": -20}, "structure": {"cell": {"a": 5.632, "c": 14.742}, "sites": [["Mn", "3a", 0, 0, 0], ["In", "3a", 0, 0, 0.2159], ["In", "3a", 0, 0, 0.7149], ["Pa", "3a", 0, 0, 0.4992], ["O", "9b", -0.0056, 0.7007, 0.6084], ["O", "9b", -0.0169, 0.2846, 0.1086]], "relaxed_in": "r²SCAN+U (U = 1.7 eV on Mn)", "starting_structure": "a calculated one from the Alexandria database"}, "ground_state": {"method": "r²SCAN+U", "program": "dft", "energy_above_hull_meV_per_atom": 192, "magnetic_order": "ferromagnetic", "kind_of_order_is_decided_in_this_method": false}, "notes_on_the_results": {"notes": ["The plasma frequency is 1.39 eV in the ab plane and 1.47 along c, with a root mean square of 1.42.", "The resistivity times λ is 82.4 × 10⁻¹⁶ Ω m² in the ab plane and 98.6 along c, with a harmonic mean of 87.2.", "The mean plasma frequency is 0.90 eV for the majority spin and 1.10 eV for the minority spin, which add in squares. In these sums the two spins have 0.50 and 0.02 states per eV and atom, with root-mean-square velocities of 0.91 and 6.14 × 10⁵ m/s. With one relaxation time, the current's spin polarisation is 20%, in favour of the minority spin.", "The remaining notes are on the crystal's structure and ground state.", "The ground state's moments on protactinium are the spins alone, without the orbital moments that spin–orbit coupling brings. The real moments on protactinium, and their order, may be quite different, or they may vanish.", "The magnetic order is undecided, since the lowest states are too close to rank with confidence.", "The crystal comes out as a metal with its U, which suits insulators: a U favours moments, and an order of charges or orbitals that would open a gap can be missed."]}, "run_times": {"this_property": ["r²SCAN+U single point with band energies, 3 runs (10 atoms, 784 k-points, spin-polarised): from 79 s (bands at 90 k-points) to 2.3 min (bands at 294 k-points) on 16 vCPUs (Intel Xeon), summing to 5.3 min.", "BoltzTraP2, band interpolation and Boltzmann transport, 2 runs (10 atoms, 3 bands): 6 s (294 irreducible k-points) and 7 s (90 irreducible k-points) on 4 vCPUs (AMD EPYC).", "Together these used 86 vCPU-minutes."]}}